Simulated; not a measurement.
{"formula": "Ba5SnBi2", "space_group": "Pnma", "property": "spin–orbit splittings at the band edges", "method": {"name": "r²SCAN with spin–orbit coupling", "program": "dft", "known_error": "In our tests on 11 semiconductors with no atom heavier than tellurium, r²SCAN's split-off energies were typically 5% under the measured ones (in Carrier and Wei, arXiv:cond-mat/0403409), while its gaps are usually too narrow, and its spin splittings have had only one test against measurement (Sakano et al., arXiv:1205.3005)."}, "notes": ["The bands, and so the gap, were made self-consistent with spin–orbit coupling, with no atom moved.", "The crystal has an inversion, which with time reversal keeps every level twofold, so no band's spins are split.", "The remaining notes are on the crystal's structure and ground state.", "Without spin–orbit coupling, the gap in r²SCAN+rVV10 of a compound of Pb, Bi or Po can be far wider than the real one, as it is in PbTe and Bi₂Te₃.", "With spin–orbit coupling a gap in r²SCAN+rVV10 is usually too narrow, so it needn't be nearer the real one than the gap without."], "caution": "The crystal's structure or ground state is in some doubt; see the notes after the results.", "structure": {"cell": {"a": 14.362, "b": 10.74, "c": 9.093}, "sites": [["Ba", "4c", 0.0015, 0.25, 0.0479], ["Ba", "4c", 0.2215, 0.25, 0.3196], ["Ba", "4c", 0.2969, 0.25, 0.8409], ["Ba", "8d", 0.0805, 0.0284, 0.6837], ["Sn", "4c", 0.4883, 0.25, 0.0598], ["Bi", "8d", 0.1688, 0.506, 0.0588]], "relaxed_in": "r²SCAN+rVV10", "starting_structure": "a guess, made by putting other elements into another crystal's structure, and relaxing or resizing it with learned potentials"}, "values": {"r²SCAN_gap_without_the_coupling_eV": 0.67, "r²SCAN_gap_with_the_coupling_eV": 0.46, "valence_top_at": "Γ", "conduction_bottom_at": "Γ", "valence_spin_splitting_meV": 0, "valence_spin_splitting_coefficient_α_eV_Å": 0, "conduction_spin_splitting_meV": 0, "conduction_spin_splitting_coefficient_α_eV_Å": 0}, "ground_state": {"method": "r²SCAN+rVV10", "program": "dft", "energy_above_hull_meV_per_atom": 9, "magnetic_order": "none"}, "notes_on_the_results": {"notes": ["Without the coupling, neither edge is a threefold level that lies clear of the other bands, so no split-off energy is given.", "The remaining notes are on the crystal's structure and ground state.", "The ground state's band edges weren't searched for again with spin–orbit coupling, so its gap with that may be too wide."]}, "run_times": {"this_property": ["r²SCAN single point (32 atoms, 8 k-points): 29 s on 4 vCPUs (AMD EPYC).", "r²SCAN single point (32 atoms, 36 k-points): 19 s on 16 vCPUs (AMD EPYC).", "r²SCAN single point with band energies, 4 runs (32 atoms, 24 k-points): from 20 s (bands at 5 k-points) to 57 s (bands at 55 k-points) on 16 vCPUs (AMD EPYC), summing to 2.0 min.", "r²SCAN+SOC single point with band energies (32 atoms, 18 k-points, with a search for the band edges over many further k-points): 2.0 min on 16 vCPUs (AMD EPYC).", "Together these used 71 vCPU-minutes."]}}